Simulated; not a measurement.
{"formula": "C14H18Cl2N2O2", "space_group": "P-1", "property": "band gap under pressure", "method": {"name": "r²SCAN+rVV10, from cells of slightly less and more volume with the shape and atoms relaxed, at 0 K", "program": "dft", "known_error": "In our tests of r²SCAN on nine mostly stiff crystals without moments, the gap's dE/d ln V was on average 1.0 eV from the measured one and its dE/dP 7 meV per GPa, though a soft crystal's error per GPa can be many times that."}, "notes": ["Its molecules, chains or layers are only weakly bound to one another, so the modulus, and any slope per GPa, is rough.", "The remaining notes are on the crystal's structure and ground state.", "In a crystal of molecules, the gap in r²SCAN+rVV10 was typically 35 to 45% narrower than by G₀W₀ in our tests."], "caution": "Some of these results are doubtful; see the notes after them.", "values": {"gap_slope_with_pressure_meV_per_GPa": -69.4, "gap_slope_with_log_volume_eV": 0.99, "least_direct_gap_slope_with_log_volume_eV": 1.13, "hydrostatic_bulk_modulus_GPa": 14.3}, "structure": {"cell": {"a": 5.084, "b": 6.743, "c": 10.247, "alpha": 99.83, "beta": 92.8, "gamma": 91.17}, "sites": [["C", "2i", 0.0018, 0.3397, 0.0707], ["C", "2i", 0.1365, 0.9527, 0.2888], ["C", "2i", 0.1914, 0.5152, 0.9109], ["C", "2i", 0.1943, 0.3555, 0.9801], ["C", "2i", 0.2029, 0.0931, 0.1947], ["C", "2i", 0.2325, 0.6221, 0.3622], ["C", "2i", 0.3089, 0.7697, 0.2743], ["H", "2i", 0.0221, 0.585, 0.3538], ["H", "2i", 0.0717, 0.0934, 0.7247], ["H", "2i", 0.1658, 0.0396, 0.3893], ["H", "2i", 0.1888, 0.8499, 0.8249], ["H", "2i", 0.2906, 0.6896, 0.1718], ["H", "2i", 0.3414, 0.5296, 0.8413], ["H", "2i", 0.3438, 0.2434, 0.964], ["H", "2i", 0.3423, 0.4842, 0.3435], ["H", "2i", 0.5155, 0.8172, 0.2955], ["O", "2i", 0.432, 0.1271, 0.1688], ["N", "2i", 0.0073, 0.8169, 0.8546], ["Cl", "2i", 0.3073, 0.7254, 0.5355]], "relaxed_in": "r²SCAN+rVV10", "starting_structure": "a measured one from the Crystallography Open Database"}, "ground_state": {"method": "r²SCAN+rVV10", "program": "dft", "energy_above_hull_meV_per_atom": 190, "band_gap_eV": 3.53, "magnetic_order": "none"}, "notes_on_the_results": {"notes": ["With 2% less and more volume (steps of 0.02 in ln V), and the shape and atoms relaxed, the pressure changes by +0.31 and −0.26 GPa, which is a bulk modulus of 14.3 GPa. Each 1% of volume changes a by 0.18%, b by 0.33% and c by 0.42%, and the angles too.", "The r²SCAN+rVV10 gap changes by −21 meV when squeezed and by +19 meV when stretched, so dE/d ln V is 0.99 eV and dE/dP is −69.4 meV per GPa.", "The least direct gap changes by −24 meV when squeezed and by +22 meV when stretched, so its dE/d ln V is 1.13 eV and its dE/dP is −79.4 meV per GPa.", "A slope of under 1 eV in the volume is within the method's error, so even its sign is unsure.", "The remaining notes are on the crystal's structure and ground state.", "Its volume ends 6% smaller than in the measured structure from which it began. The calculation leaves out thermal and zero-point expansion."]}, "run_times": {"this_property": ["r²SCAN+rVV10 relaxation in a fixed cell, 11 runs (38 atoms, 120 k-points): from 10 s (1 step) to 2.0 min (10 steps) on 16 vCPUs, summing to 8.9 min.", "r²SCAN+rVV10 single point with band energies, 3 runs (38 atoms, bands at 37 k-points): from 10 s (32 k-points) to 15 s (30 k-points) on 16 vCPUs (Intel Xeon), summing to 39 s.", "Together these used 2.6 vCPU-hours."]}}